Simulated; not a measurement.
{"formula": "MgSn(AsO4)2", "space_group": "C2/m", "property": "electric field gradients and quadrupole couplings", "method": {"name": "r²SCAN", "program": "dft", "known_error": "In our tests on 74 crystals, 83 quadrupole couplings of various elements lay typically 10% from the measured ones, and within 25% four times in five, though small ones can be far off."}, "notes": ["The gradients are for atoms at rest. Vzz is the tensor's principal value of largest size. A coupling is the size of eQVzz/h, for the isotope's tabulated quadrupole moment Q (Stone, IAEA, INDC(NDS)-0833, 2021). A site's number counts its element's sites in the structure's order.", "Spin–orbit coupling is left out, which can move the gradients at and beside Sn. In our tests it moved some heavy elements' by next to nothing, and Bi's in Bi₂Se₃ by over half.", "The remaining notes are on the crystal's structure and ground state.", "The gap in r²SCAN is typically 20 to 30% too narrow, by our tests."], "values": {"sites": {"Mg": {"Vzz_1e21_V_per_m2": -2.96, "asymmetry": 0.27, "isotope": "25Mg", "quadrupole_coupling_size_MHz": 14.2, "highest_NQR_line_MHz": 4.21}, "Sn": {"Vzz_1e21_V_per_m2": -8.29, "asymmetry": 0.32}, "As": {"Vzz_1e21_V_per_m2": -8.87, "asymmetry": 0.04, "Vzz_axis": "towards a neighbouring O", "isotope": "75As", "quadrupole_coupling_size_MHz": 66.7, "highest_NQR_line_MHz": 33.4}, "O1": {"Vzz_1e21_V_per_m2": 14.6, "asymmetry": 0.31, "isotope": "17O", "quadrupole_coupling_size_MHz": 9.03, "highest_NQR_line_MHz": 2.66}, "O2": {"Vzz_1e21_V_per_m2": 13.9, "asymmetry": 0.65, "isotope": "17O", "quadrupole_coupling_size_MHz": 8.61, "highest_NQR_line_MHz": 2.41}, "O3": {"Vzz_1e21_V_per_m2": 13.0, "asymmetry": 0.66, "isotope": "17O", "quadrupole_coupling_size_MHz": 8.06, "highest_NQR_line_MHz": 2.26}}}, "structure": {"cell": {"a": 8.145, "b": 5.498, "c": 6.575, "beta": 91.11}, "sites": [["Mg", "2a", 0, 0, 0], ["Sn", "2c", 0, 0, 0.5], ["As", "4i", 0.35, 0, 0.2505], ["O", "4i", 0.2416, 0, 0.0391], ["O", "4i", 0.246, 0, 0.4702], ["O", "8j", 0.0246, 0.2474, 0.7403]], "relaxed_in": "r²SCAN", "starting_structure": "a calculated one, made by putting other elements into a structure from the Materials Project or the Crystallography Open Database and relaxing it with the learned potential PET-OMat"}, "ground_state": {"method": "r²SCAN", "program": "dft", "energy_above_hull_meV_per_atom": 31, "magnetic_order": "none"}, "notes_on_the_results": {"notes": ["By Löwdin's projections, As's p orbital along the axis of Vzz holds 0.65 electrons, and the two across it 0.66 each on average. These counts move charge from anions to cations, so they compare only between sites with like neighbours, and to about 0.03 electron. In our tests an imbalance of under 0.2 electron followed the gradient poorly."]}, "run_times": {"this_property": ["r²SCAN single point with electric field gradients (12 atoms, 288 k-points): 11 s on 4 vCPUs (AMD EPYC).", "r²SCAN single point (12 atoms, 288 k-points): 18 s on 4 vCPUs (AMD EPYC).", "Together these used 1.9 vCPU-minutes."]}}